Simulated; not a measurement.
{"formula": "Fe2P", "space_group": "Pnma", "property": "magnetic ground state among collinear orders", "method": {"name": "r²SCAN", "program": "dft", "known_error": "On metals of V to Ni other than oxides and halides in our tests, it told rightly whether a magnet has a net moment or is an antiferromagnet in 82 of 96, made strong magnets' net moments 14% too large on average, and gave moments to 13 of 22 that have no magnetic order."}, "notes": ["The moments are spins alone, and a site's is that within a sphere whose radius is about 0.4 of its atom's shortest bond.", "A label such as Fe1 counts that element's sites, in the structure's order.", "Moments that are too large can reverse the polarisation's sign, as they do in iron.", "r²SCAN puts the magnetic metals Cr, Fe and Co too low in energy beside many of their compounds, so one that has been made can seem unstable, most of all where that element is among its competing phases.", "In our tests r²SCAN made most magnetic metals' net moments too large, a few by over half. A weak moment can be several times too large, and even a large one may not be real."], "caution": "Some of these results are doubtful; see the notes after them.", "structure": {"cell": {"a": 5.948, "b": 3.422, "c": 6.542}, "sites": [["Fe", "4c", 0.0226, 0.25, 0.1642], ["Fe", "4c", 0.146, 0.25, 0.5665], ["P", "4c", 0.278, 0.25, 0.8739]], "relaxed_in": "r²SCAN", "starting_structure": "a calculated one from the Materials Cloud three-dimensional crystals database, as copied in the data set Massive Atomic Diversity"}, "values": {"magnetic_order": "ferromagnetic", "kind_of_order_is_decided_in_this_method": true, "net_moment_μB_per_formula_unit": 3.06, "magnetisation_T": 1.07, "site_moments_μB": {"Fe1": 2.72, "Fe2": 0.5}, "spin_polarisation_at_fermi_level_percent": -50, "list_of_orders": [{"order": "parallel spins", "energy_meV_per_magnetic_atom": 0}, {"order": "spins opposed in half of the Fe2–Fe2 pairs at 2.59 Å, 1/3 of the Fe1–Fe2 pairs at 2.69 Å and all of the Fe2–Fe2 pairs at 3.82 Å", "energy_meV_per_magnetic_atom": 157}, {"order": "spins opposed in none of the Fe2–Fe2 pairs at 2.59 Å and all of the Fe1–Fe2 pairs at 2.69 Å", "energy_meV_per_magnetic_atom": 164}, {"order": "spins opposed in all of the Fe2–Fe2 pairs at 2.59 Å and 2/3 of the Fe1–Fe2 pairs at 2.69 Å", "energy_meV_per_magnetic_atom": 239}]}, "measured": ["Measured on Fe2P (hexagonal, P-62m): saturation moment per atom 0.98 μB.", "Measured on Fe2P (P-62m): saturation moment per atom 0.98 μB (single crystal, 4.2 K, magnetization along the principal axes).", "Measured on Fe2P (hexagonal Fe2P type, P-62m): saturation moment per atom 0.9567 μB (magnetisation)."], "ground_state": {"method": "r²SCAN", "program": "dft", "energy_above_hull_meV_per_atom": 7}, "notes_on_the_results": {"notes": ["By their coarse meshes of k-points, the list's energies can be several meV off.", "The polarisation is averaged over about 0.1 eV, and is negative since it favours the minority spin.", "This is the lowest state found from 26 collinear starts. The list's distances and energies, per magnetic atom, are from rougher runs with fewer k-points, on the structure relaxed from parallel spins. With the two compared states relaxed and with the full k-points, the best other state lies 125 meV per magnetic atom higher. The list leaves out further states, from +199 up. The atoms that count as magnetic here are half of the Fe."]}}